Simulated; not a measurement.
{"what": "The passage of one Cs atom through monolayer GaS with no defect.", "series": ["Metals through monolayer GaS with no defect (the metal changes)", "Cs through openings in monolayer GaS (the opening changes)", "Cs through sheets with no defect (the sheet changes)"], "method": "Plane-wave PAW DFT in our DFT code, with a smooth cutoff about 360 eV, Gaussian smearing of 0.01 eV, a dipole correction and a search for lower electronic states at each minimum and top. Structures, and every value that names no other method, are from r²SCAN+rVV10 on Γ alone, at its own lattice constant. The values of HSE06+rVV10, rev-vdW-DF2, RPBE are single points at those structures, and not their own minima or saddles. HSE06's rVV10 has our DFT code's own fitted damping. RPBE has no dispersion. Each value under energies includes the change that r²SCAN+rVV10 gave on a Γ-centred 3×3 k-mesh. The periodic cell is neutral, with one guest, and the sheet free-standing, with no substrate, metal film or field. Energies are static, with no zero-point or thermal terms, and with collinear spin and no spin–orbit coupling.", "search": "The learned potential PET-MAD-S 1.6 proposed the structures: it dropped the atom on up to ten spots of each face (or of one, where they're alike) and put it at 32 random places in the sheet, all within 2.7 Å of the cell's middle, and relaxed 21 ways through, of which 4 had their minima relaxed in DFT. The minima and tops given here were then relaxed in r²SCAN+rVV10, with every atom free and the cell fixed, the tops by a climbing elastic band. The atom was also dropped on any of the usual sites that those lacked in r²SCAN+rVV10 itself. The path is the lowest over all those hops, which may be joined through copies by symmetry. Hops that looked far lower than the highest weren't climbed. No path was tried on which the atom stays behind in place of one of the sheet's, so a lower route may exist. This is a second and harder search, which found a lower path than the first.", "lab_check": "The barriers are unchecked, as we found no measured one for a metal's passage through a known opening. Against related measurements, mostly on supported sheets or bulk crystals, r²SCAN+rVV10 missed two of our marks. Taking a top under the free atom's energy plus 0.3 eV as passable, it gave 4 of 5 reported outcomes (3 of them inferred with DFT's help), but not the only one that was blocked, Au at bilayer silica. For K on graphene it gave a binding 46% (0.46 eV) stronger, and a height just over 7% lower, than those on graphite, against marks of 25% and 7%. It met our marks on 6 bond lengths in graphene's holes (1.2% off on average; 4 are EXAFS fits of N-doped carbon powders) and on adatoms' sites and magnetism (5 of 6 right, but not Co's site).", "known_errors": "The search can miss a lower path or minimum. A second one, with other random starts and twice the effort, moved 5 of 58 random cases' barriers by over 0.1 eV: one down by 0.4 eV (53%), and four up by 8 to 14%. Another learned potential led DFT to a barrier over 0.1 eV lower in 2 of 27 (by 4 to 5%), and to such a deeper minimum in 1 of 28 (by 7% of its binding). Cells about twice as large moved 10 barriers by 0.05 eV on average (1.5% of their mean, but 45% of the smallest), and their binding energies by up to 7%, though the cases that depend most on the k-mesh weren't among them. In 4 cases VASP, on the same structures, differed by up to 0.02 eV in the barrier (at most 8%) and up to 0.13 eV in the binding energy (29% of that one).", "definitions": "A minimum counts if the guest has pulled none of the sheet's atoms from its place, or else only where no other was found. A landing is the lowest such one that an atom dropped from that side relaxed into, which can lie within the sheet, or at which the proposed paths stopped at over 2.8 Å from the middle on that side, if the way from there has the same top. A barrier is the path's top over that landing, so it leaves out the energy to get away again afterwards. The binding energy is the free atom's and the empty sheet's, less that of the deepest minimum that counts, which needn't lie on the path. A height is over the sheet's middle plane, as that lies about the atom. The solid metal is bcc Cs. An atom is out of its place if it has lost over half of its bonds or, except at a landing, if the guest has taken its site. Such exchanges weren't searched for, and can lie much deeper.", "doubts": ["Some of these results are doubtful; see the notes after them."], "empty_sheet": {"cell": "Ga32S32", "unstrained_lattice_constant_A": 3.577, "faces_are_alike": true, "widest_straight_channel_radius_to_the_nuclei_A": 2.06, "cell_moment_muB": {"r²SCAN+rVV10": 0.0, "HSE06+rVV10": 0.0, "rev-vdW-DF2": 0.0, "RPBE": 0.0}, "highest_filled_and_lowest_empty_level_from_the_upper_vacuum_eV": {"r²SCAN+rVV10": [-6.58, -3.68], "HSE06+rVV10": [-6.94, -3.62]}}, "free_atom_moment_muB": {"r²SCAN+rVV10": 1.0, "HSE06+rVV10": 1.0, "rev-vdW-DF2": 1.0, "RPBE": 1.0}, "energies": {"barrier_from_above_eV": {"r²SCAN+rVV10": 4.94, "HSE06+rVV10": 4.71, "rev-vdW-DF2": 4.42, "RPBE": 4.62}, "binding_energy_eV": {"r²SCAN+rVV10": 1.48, "HSE06+rVV10": 1.45, "rev-vdW-DF2": 1.35, "RPBE": 0.93}, "top_over_the_free_atom_eV": {"r²SCAN+rVV10": 3.46, "HSE06+rVV10": 3.26, "rev-vdW-DF2": 3.07, "RPBE": 3.69}, "deepest_minimum_over_the_solid_metal_eV": {"r²SCAN+rVV10": -0.71}, "top_over_the_solid_metal_eV": {"r²SCAN+rVV10": 4.24}}, "agreement": {"barrier_from_above": "The 4 functionals span 0.52 eV (11% of r²SCAN+rVV10's value), and agree on the sign.", "binding_energy": "The 4 functionals span 0.55 eV (37% of r²SCAN+rVV10's value), and agree on the sign.", "top_over_the_free_atom": "The 4 functionals span 0.62 eV (18% of r²SCAN+rVV10's value), and agree on the sign."}, "rates": {"about": "log₁₀ of the passages a second of an atom at the upper landing, by Arrhenius's law with an assumed, and not calculated, attempt frequency of 10¹³ per second. It leaves out getting away on the far side, and the atom's leaving by easier ways.", "at_100_C": {"r²SCAN+rVV10": -53.7, "HSE06+rVV10": -50.6, "rev-vdW-DF2": -46.7, "RPBE": -49.4, "spread_in_decades": 7.0}, "at_400_C": {"r²SCAN+rVV10": -24.0, "HSE06+rVV10": -22.3, "rev-vdW-DF2": -20.1, "RPBE": -21.6, "spread_in_decades": 3.9}}, "landing_from_above": {"height_A": 5.03, "nearest_neighbours_A": {"S": [3.42, 3.44, 3.45]}, "guest_hirshfeld_moment_muB": 0.01, "guest_bader_charge_e": 0.9, "largest_move_of_a_sheet_atom_A": 0.08, "cell_moment_muB": {"r²SCAN+rVV10": 1.0, "HSE06+rVV10": 1.0, "rev-vdW-DF2": 1.0, "RPBE": 1.0}, "about_the_moments": "On the finer k-mesh r²SCAN+rVV10 gives the cell 0.64 μB, so these moments, and the splitting of any levels, come partly from the coarser one.", "highest_filled_and_lowest_empty_level_from_the_upper_vacuum_eV": {"r²SCAN+rVV10": [-2.19, -2.09], "HSE06+rVV10": [-2.3, -2.05]}}, "top_of_the_path": {"height_A": 2.59, "nearest_neighbours_A": {"S": [2.92, 2.93, 2.93], "Ga": [3.79, 3.79, 3.8, 3.8, 3.82, 3.82]}, "guest_hirshfeld_moment_muB": 0.07, "guest_bader_charge_e": 0.75, "sheet_bonds_opened": ["Ga–S from 2.33 to 7.17 Å", "Ga–Ga from 2.44 to 7.54 Å", "Ga–S from 2.33 to 7.17 Å"], "largest_move_of_a_sheet_atom_A": 5.82, "cell_moment_muB": {"r²SCAN+rVV10": 1.0, "HSE06+rVV10": 1.0, "rev-vdW-DF2": 1.0, "RPBE": 1.0}, "highest_filled_and_lowest_empty_level_from_the_upper_vacuum_eV": {"r²SCAN+rVV10": [-5.97, -4.75], "HSE06+rVV10": [-6.32, -4.62]}, "energy_of_bending_the_sheet_alone_eV": 6.4}, "path": {"about": "From above to below, in r²SCAN+rVV10, without the finer mesh. Energies count from the landing from above, and the images' include the smearing's entropy.", "steps": [{"minimum_eV": 0.0, "height_A": 5.03, "nearest_neighbours_A": {"S": [3.42, 3.44, 3.45]}}, {"hop": "not climbed, as it looked far lower than the highest"}, {"minimum_eV": 1.08, "height_A": 4.98, "nearest_neighbours_A": {"S": [3.4, 3.52, 3.52]}}, {"hop": "a copy of another by symmetry", "top_eV": 4.67, "images_height_A": [4.98, 5.13, 4.94, 4.88, 4.73, 2.59, 0.34, 0.16, -0.11], "images_eV": [1.08, 1.18, 1.59, 1.57, 1.6, 4.67, 3.02, 3.02, 2.42], "images_cell_moment_muB": [1.0, 1.0, 1.0, 1.0, 1.0, 1.0, 1.0, 1.0, 1.0]}, {"minimum_eV": 2.42, "height_A": -0.11, "nearest_neighbours_A": {"S": [3.27, 3.27, 3.27, 3.44, 3.44, 3.44], "Ga": [3.41, 3.73, 3.73, 3.73, 3.73, 3.73]}}, {"hop": "a copy of another by symmetry", "top_eV": 4.67, "images_height_A": [-0.11, -0.15, -0.3, -2.6, -4.83, -4.92, -5.14, -5.11, -5.03], "images_eV": [2.42, 3.02, 2.94, 4.67, 1.47, 1.69, 1.15, 0.7, 0.0], "images_cell_moment_muB": [1.0, 1.0, 1.0, 1.0, 1.0, 1.0, 1.0, 1.0, 1.0], "its_dips_relaxed": [{"minimum_eV": 1.47, "height_A": -4.83, "nearest_neighbours_A": {"S": [3.28, 3.29, 3.58]}}, {"minimum_eV": 2.87, "height_A": -0.18, "nearest_neighbours_A": {"S": [3.21, 3.21, 3.22, 3.47, 3.47, 3.49], "Ga": [3.45, 3.67, 3.67, 3.69, 3.7, 3.71]}}]}, {"minimum_eV": 0.0, "height_A": -5.03, "nearest_neighbours_A": {"S": [3.42, 3.44, 3.45]}}], "higher_paths_tops_eV": [5.84, 6.23, 6.23]}, "structures": {"about": "Cartesian positions in Å, from r²SCAN+rVV10, of the guest and of 24 of the sheet's atoms about its way.", "cell": [[14.308, 0.0, 0.0], [-7.154, 12.391, 0.0], [0.0, 0.0, 19.0]], "empty": ["Ga 0.00 2.07 1.22", "Ga 0.00 2.07 -1.22", "S 1.79 1.03 2.29", "S 1.79 1.03 -2.29", "S 0.00 4.13 2.29", "S 0.00 4.13 -2.29", "Ga 1.79 -1.03 1.22", "Ga 1.79 -1.03 -1.22", "Ga -3.58 -4.13 1.22", "Ga -3.58 -4.13 -1.22", "Ga -5.36 -1.03 1.22", "Ga -5.37 -1.03 -1.22", "S -3.58 -2.07 2.29", "S -3.58 -2.07 -2.29", "Ga -3.58 2.07 1.22", "Ga -3.58 2.07 -1.22", "S -1.79 1.03 2.29", "S -1.79 1.03 -2.29", "Ga 0.00 -4.13 1.22", "Ga 0.00 -4.13 -1.22", "Ga -1.79 -1.03 1.22", "Ga -1.79 -1.03 -1.22", "S 0.00 -2.07 2.29", "S 0.00 -2.06 -2.29"], "landing_from_above": ["Cs -0.03 0.00 4.99", "Ga 0.01 2.10 1.16", "Ga 0.01 2.08 -1.26", "S 1.79 1.03 2.25", "S 1.80 1.03 -2.31", "S 0.00 4.12 2.31", "S 0.00 4.15 -2.30", "Ga 1.81 -1.05 1.17", "Ga 1.80 -1.03 -1.27", "Ga -3.57 -4.13 1.22", "Ga -3.56 -4.12 -1.21", "Ga -5.37 -1.03 1.23", "Ga -5.36 -1.03 -1.21", "S -3.57 -2.06 2.31", "S -3.59 -2.07 -2.30", "Ga -3.64 2.10 1.20", "Ga -3.60 2.07 -1.23", "S -1.79 1.03 2.23", "S -1.79 1.04 -2.30", "Ga -0.01 -4.17 1.20", "Ga -0.01 -4.13 -1.23", "Ga -1.82 -1.07 1.16", "Ga -1.80 -1.05 -1.26", "S 0.00 -2.07 2.24", "S 0.01 -2.07 -2.31"], "top_of_the_path": ["Cs -1.74 -1.00 2.51", "Ga 0.00 2.16 1.28", "Ga 0.05 2.11 -1.17", "S 1.85 1.07 2.24", "S 1.83 1.06 -2.25", "S 0.15 4.29 2.17", "S 0.06 4.14 -2.35", "Ga 1.88 -1.08 1.28", "Ga 1.85 -1.01 -1.17", "Ga -3.57 -4.07 1.24", "Ga -3.51 -4.04 -1.22", "Ga -5.31 -1.06 1.24", "Ga -5.25 -1.02 -1.22", "S -4.26 -2.46 2.76", "S -3.52 -2.03 -2.39", "Ga -3.42 2.17 1.28", "Ga -3.47 2.11 -1.17", "S -1.71 1.92 2.71", "S -1.71 1.11 -2.34", "Ga 0.17 -4.05 1.28", "Ga 0.09 -4.06 -1.17", "Ga -6.13 -3.54 4.16", "Ga -1.71 -0.99 -1.38", "S 0.80 -2.44 2.71", "S 0.11 -2.04 -2.34"]}, "notes_on_the_results": {"doubts": ["The finer k-mesh moved r²SCAN+rVV10's barrier from 4.66 to 4.94 eV, so it probably depends on the cell's size too. On that mesh the guest leaves a band partly filled, which at this coverage costs an energy that a lone atom wouldn't pay."]}, "run_times": ["relaxation with r²SCAN+rVV10 in our DFT code (4 atoms): 8 s on 8 vCPUs (AMD EPYC).", "starting structures, relaxed by the learned potential PET-MAD-S 1.6 (64 atoms): 28 s on 4 vCPUs (AMD EPYC).", "r²SCAN+rVV10 relaxations in our DFT code, with searches for lower electronic states, 21 runs (64 to 65 atoms): 24 to 226 s each on 16 vCPUs (AMD EPYC, AMD EPYC 9755).", "a search for resting places and paths, by the learned potential PET-MAD-S 1.6 (65 atoms): 1,684 s on 8 vCPUs (Intel Xeon).", "r²SCAN+rVV10 climbing elastic band in our DFT code, with a search for lower electronic states at its top, 10 runs (65 atoms): 761 to 2,073 s each on 16 vCPUs (AMD EPYC 9755).", "single points in our DFT code, with searches for lower electronic states, by r²SCAN+rVV10, rev-vdW-DF2, RPBE, 4 runs (1 to 65 atoms): 37 to 469 s each on 16 vCPUs (AMD EPYC, AMD EPYC 9755, Intel Xeon).", "HSE06+rVV10 single point in our DFT code, started from r²SCAN+rVV10's, with searches for lower electronic states, 3 runs (1 to 65 atoms): 17 to 30 s each on one H100.", "single points in our DFT code, with searches for lower electronic states, by r²SCAN+rVV10 (64 atoms): 206 s on 16 vCPUs (AMD EPYC 9755).", "HSE06+rVV10 single point in our DFT code, started from r²SCAN+rVV10's, with searches for lower electronic states (64 atoms): 24 s on one H200.", "r²SCAN+rVV10 relaxation of the solid metal in our DFT code (1 atoms): 20 s on 8 vCPUs (AMD EPYC)."]}